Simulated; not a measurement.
{"formula": "TiNb5Sn2", "space_group": "P-4m2", "property": "electric field gradients and quadrupole couplings", "method": {"name": "r²SCAN", "program": "dft", "known_error": "In our tests on 74 crystals, none a known magnet or with a U, 83 quadrupole couplings lay typically 10% from the measured ones, but small ones can be far off, and in four salts with nearly degenerate d orbitals Fe's Mössbauer splittings were mostly 1.6 to 3 times too large."}, "notes": ["The gradients are for atoms at rest. Vzz is the tensor's principal value of largest size. A coupling is the size of eQVzz/h, for the isotope's tabulated quadrupole moment Q (Stone, IAEA, INDC(NDS)-0833, 2021). A site's number counts its element's sites in the structure's order.", "Spin–orbit coupling is left out, which can move the gradients at and beside Sn. In our tests it moved some heavy elements' by next to nothing, and Bi's in Bi₂Se₃ by over half.", "The gradients are those of the magnetic state, whose order, uneven filling of the orbitals or slight distortion can give a site a gradient or an asymmetry that the structure's symmetry forbids. Where it makes a site's atoms differ, the largest is given. An NQR line leaves out the hyperfine field of that order, which would split it."], "caution": "Some of these results are doubtful; see the notes after them.", "values": {"sites": {"Ti": {"Vzz_1e21_V_per_m2": -1.23, "asymmetry": 0.0, "isotope": "49Ti", "quadrupole_coupling_size_MHz": 7.35, "highest_NQR_line_MHz": 1.57}, "Nb1": {"Vzz_1e21_V_per_m2": 6.02, "asymmetry": 0.0, "Vzz_axis": "along c (towards a neighbouring Ti)", "isotope": "93Nb", "quadrupole_coupling_size_MHz": 46.6, "highest_NQR_line_MHz": 7.76}, "Nb2": {"Vzz_1e21_V_per_m2": 6.2, "asymmetry": 0.22, "Vzz_axis": "at right angles to c (towards a neighbouring Nb)", "isotope": "93Nb", "quadrupole_coupling_size_MHz": 48.0, "highest_NQR_line_MHz": 7.97}, "Sn": {"Vzz_1e21_V_per_m2": 1.16, "asymmetry": 0.22}}}, "structure": {"cell": {"a": 5.273, "c": 5.336}, "sites": [["Ti", "1a", 0, 0, 0], ["Nb", "1d", 0, 0, 0.5], ["Nb", "4k", 0.246, 0.5, 0.2584], ["Sn", "2g", 0, 0.5, 0.7574]], "relaxed_in": "r²SCAN", "starting_structure": "a calculated one from the Open Quantum Materials Database"}, "ground_state": {"method": "r²SCAN", "program": "dft", "energy_above_hull_meV_per_atom": 23, "magnetic_order": "antiferromagnetic"}, "notes_on_the_results": {"notes": ["By Löwdin's projections, Nb1's d orbitals hold 4.43 electrons, and dxy + dx²−y² − (dxz + dyz)/2 − dz² is −0.09, with z along the axis of Vzz; Nb2's d orbitals hold 4.41 electrons, and dxy + dx²−y² − (dxz + dyz)/2 − dz² is −0.09, with z along the axis of Vzz. These counts move charge from anions to cations, so they compare only between sites with like neighbours, and to about 0.03 electron. A positive imbalance makes Vzz more positive, but uneven p orbitals, which aren't counted, often outweigh it.", "At Ti and Sn, a coarser mesh of k-points may change the gradient by up to a quarter, or by 0.04 × 10²¹ V/m² where it is small.", "The remaining notes are on the crystal's structure and ground state.", "DFT often gives a metal weak moments that the real one lacks, so this one's may not be real."]}, "run_times": {"this_property": ["r²SCAN single point with electric field gradients, 2 runs (16 atoms, spin-polarised): 39 s (7×7×7 k-mesh) and 44 s (9×9×9 k-mesh) on 16 vCPUs (AMD EPYC).", "r²SCAN single point (16 atoms, 300 k-points, spin-polarised): 58 s on 16 vCPUs (AMD EPYC).", "Together these used 38 vCPU-minutes."]}}